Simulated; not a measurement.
{"formula": "SiC", "space_group": "R3m", "property": "spin–orbit splittings at the band edges", "method": {"name": "r²SCAN with spin–orbit coupling", "program": "our DFT code", "known_error": "In our tests on 11 semiconductors with no atom heavier than tellurium, r²SCAN's split-off energies were typically 5% under the measured ones (in Carrier and Wei, arXiv:cond-mat/0403409), while its gaps are usually too narrow, and its spin splittings have had only one test against measurement (Sakano et al., arXiv:1205.3005)."}, "notes": ["The bands, and so the gap, were made self-consistent with spin–orbit coupling, with no atom moved.", "Coordinates of k are in the reciprocal axes of the conventional cell.", "The remaining notes are on the crystal's structure and ground state.", "The gap in r²SCAN is typically 20 to 30% too narrow, by our tests."], "caution": "The crystal's structure or ground state is in some doubt; see the notes after the results.", "values": {"r²SCAN_gap_without_the_coupling_eV": 2.21, "r²SCAN_gap_with_the_coupling_eV": 2.21, "valence_top_at": "Γ", "conduction_bottom_at": "zone-boundary point k = (0, 0.5, 1)", "valence_spin_splitting_meV": 0, "valence_spin_splitting_coefficient_α_eV_Å": "under 0.05", "conduction_spin_splitting_meV": 0, "conduction_spin_splitting_coefficient_α_eV_Å": "under 0.05"}, "measured": ["The measured band gap is 2.85 eV, the lowest indirect exciton gap, at an unstated temperature, taken here to be of the form with space group R3m (quoted by Adachi, Optical Constants of Crystalline and Amorphous Semiconductors, 1999).", "A measured gap includes the effects of vibrations and of spin–orbit coupling, which usually narrow it, and an optical one is lower again by the exciton's binding. Where the gap is indirect, a value that isn't said to be direct or indirect may be the lowest direct gap.", "Measured: band gap 2.86 eV (21R, 4.2 K, indirect, exciton gap (exciton binding energy not added)).", "Measured: band gap 2.85 eV (21R, indirect, exciton energy gap (exciton binding energy not added), low temperature, optical absorption and luminescence).", "Measured: band gap 2.85 eV (21R, indirect, exciton energy gap, free-exciton binding energy not added, low temperature, optical absorption and luminescence)."], "structure": {"cell": {"a": 3.079, "c": 52.864}, "sites": [["Si", "3a", 0, 0, 0], ["Si", "3a", 0, 0, 0.0953], ["Si", "3a", 0, 0, 0.2381], ["Si", "3a", 0, 0, 0.381], ["Si", "3a", 0, 0, 0.5238], ["Si", "3a", 0, 0, 0.6191], ["Si", "3a", 0, 0, 0.8095], ["C", "3a", 0, 0, 0.0357], ["C", "3a", 0, 0, 0.131], ["C", "3a", 0, 0, 0.2739], ["C", "3a", 0, 0, 0.4168], ["C", "3a", 0, 0, 0.5595], ["C", "3a", 0, 0, 0.6548], ["C", "3a", 0, 0, 0.8453]], "relaxed_in": "r²SCAN", "starting_structure": "a calculated one from the Materials Project"}, "ground_state": {"method": "r²SCAN", "program": "our DFT code", "energy_above_hull_meV_per_atom": 0, "magnetic_order": "none"}, "notes_on_the_results": {"notes": ["Without the coupling, neither edge is a threefold level that lies clear of the other bands, so no split-off energy is given.", "Spins at the valence edge: the band's two branches lie within 1 meV of each other. Near Γ they have no splitting that is linear in k, or one with a coefficient under 0.05 eV Å.", "Spins at the conduction edge: the band's two branches lie within 1 meV of each other. Near the zone-boundary point k = (0, 0.5, 1) they have no splitting that is linear in k, or one with a coefficient under 0.05 eV Å.", "The remaining notes are on the crystal's structure and ground state.", "Another structure of this formula is level with the crystal within the error of its estimate. The estimate rests on a stored DFT result in VASP's r²SCAN, shifted by a fit to the scale of our DFT code's r²SCAN. Only the shift depends on a structure that a learned potential relaxed."]}, "run_times": {"this_property": ["Our DFT code, r²SCAN+SOC single point with band energies (14 atoms, 64 k-points, with a search for the band edges): 71 s on 16 vCPUs (Intel Xeon)."]}}